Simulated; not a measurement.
{"formula": "As2Se3", "space_group": "P-3m1", "property": "dielectric response", "method": {"name": "r²SCAN perturbation theory for the field, and r²SCAN+rVV10 finite displacements for the vibrations, at 0 K", "program": "dft", "known_error": "In our tests against measurements, in r²SCAN, electronic permittivities of main-group and closed-shell compounds were typically 4% too high (65 crystals), and static ones over 40 were from 6 to 130% too high, the largest worst (8, mostly measured at room temperature)."}, "notes": ["In our tests on crystals that have gaps under 1.5 eV and no Pb or Bi, the electronic permittivity was up to 40% off.", "The indices and the reflectance, at normal incidence, hold well below the gap and above the vibrations, and the polarisability is by Clausius and Mossotti's relation. A single permittivity is a mean over directions, and the single index and the reflectance follow from the mean electronic permittivity. The principal indices are listed lowest first, and the birefringence is their spread.", "Tensors have x along a and y in the plane of a and b, and a Born tensor is that of the atom at its site's listed position, with a row for each direction of the field. An element's sites are numbered in the structure's order.", "The listed frequencies are harmonic, at Γ and transverse, with each degenerate set given once. Stability away from Γ wasn't calculated."], "caution": "Some of these results are doubtful; see the notes after them.", "values": {"static_permittivity": 430, "electronic_permittivity": 24.8, "ionic_permittivity": 405, "refractive_index": 4.98, "principal_refractive_indices": [3.512, 5.574, 5.574], "birefringence": 2.061, "reflectance_below_the_gap": 0.443, "electronic_polarisability_Å3_per_formula_unit": 24.8, "static_permittivity_tensor": [[637, 0, 0], [0, 637, 0], [0, 0, 14.2]], "electronic_permittivity_tensor": [[31.1, 0, 0], [0, 31.1, 0], [0, 0, 12.3]], "born_charges_e": [{"site": "As", "mean": 6.02, "tensor": [[8.12, 0, 0], [0, 8.12, 0], [0, 0, 1.83]]}, {"site": "Se1", "mean": -4.56, "tensor": [[-5.57, 0, 0], [0, -5.57, 0], [0, 0, -2.53]]}, {"site": "Se2", "mean": -3.74, "tensor": [[-5.33, 0, 0], [0, -5.33, 0], [0, 0, -0.57]]}], "infrared_active_frequencies_cm-1": [45, 148, 164, 231], "permittivity_that_each_adds": [404, 0.02, 0.32, 0.31], "other_optical_frequencies_cm-1": [65, 103, 148, 257], "highest_polar_longitudinal_frequency_cm-1": 240}, "measured": ["Measured on As2Se3 (phase not stated): electronic permittivity 8.8 (along c, 300 K).", "Measured on As2Se3 (phase not stated): electronic permittivity 10.5 (along a, 300 K).", "Measured on As2Se3 (amorphous): refractive index 2.7728 (at 12000 nm).", "Measured on As2Se3 (amorphous): refractive index 2.8 (at 1550 nm, approximate value).", "Measured on As2Se3 (amorphous): static permittivity 9.", "Measured on As2Se3 (amorphous): static permittivity 8.87 (298 K, at wavelength 10^8 um (about 3 MHz))."], "structure": {"cell": {"a": 3.764, "c": 9.514}, "sites": [["As", "2d", "1/3", "2/3", 0.1845], ["Se", "1a", 0, 0, 0], ["Se", "2d", "1/3", "2/3", 0.6623]], "relaxed_in": "r²SCAN+rVV10", "starting_structure": "a calculated one from the Alexandria database"}, "ground_state": {"method": "r²SCAN+rVV10", "program": "dft", "energy_above_hull_meV_per_atom": 39, "magnetic_order": "none"}, "notes_on_the_results": {"notes": ["The least direct gap is only 0.66 eV in r²SCAN, whose gaps are usually too narrow, so the electronic permittivity and the figures that follow from it may be too large. In our tests r²SCAN's ε∞ was 7% above measurement in GaAs, but 29% in Cu₂O, whose band edge has d states.", "Of the 405 that the ions add to the mean permittivity, 404 comes from the vibration at 45 cm⁻¹ (kinetic energy 61% As and 39% Se). The polar vibrations' mean frequency, weighted by what each adds and taken over inverse squares, is 45 cm⁻¹.", "The lowest optical vibration's kinetic energy is 61% As and 39% Se, and the highest one's 63% As and 37% Se.", "The structure's symmetry forbids piezoelectricity.", "The remaining notes are on the crystal's structure and ground state.", "The crystal lies 39 meV per atom above another structure of this formula, a measured one (COD 9011471) in space group P2_1/c.", "At its size, the gap in r²SCAN+rVV10 is typically 20 to 40% too narrow, by our tests, and can be under half the real one."]}, "run_times": {"this_property": ["r²SCAN+rVV10 finite-difference Γ-point phonons with their ground state, 2 runs (5 atoms): 25 s (400 k-points) and 67 s (1,701 k-points) on 16 vCPUs (AMD EPYC).", "r²SCAN DFPT permittivity and Born charges with their ground state (5 atoms, 400 k-points, 1,536-point k-mesh for the density and further k-points of its own for the field's response): 82 s on 16 vCPUs (Intel Xeon).", "Together these used 46 vCPU-minutes."]}}